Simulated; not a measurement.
{"formula": "LaY2Zn4Si4", "space_group": "Immm", "property": "plasma frequency and Fermi velocity", "method": {"name": "r²SCAN", "program": "The DFT code and BoltzTraP2 26.3.1", "known_error": "In our tests on 28 metals, its plasma frequencies missed the measured ones by 13% in the median and were mostly too high, most of all in the magnets Fe and FeSn, at 1.7 and 2.6 times the measured."}, "notes": ["BoltzTraP2 interpolated the bands from 507 irreducible k-points. The sums over the Fermi surface are at 300 K, without spin–orbit coupling. The plasma frequency is Drude's, unscreened. All electrons are taken to have one mean free path λ, which isn't calculated. Correlations that make electrons heavier are left out."], "structure": {"cell": {"a": 4.16, "b": 4.12, "c": 24.532}, "sites": [["La", "2a", 0, 0, 0], ["Y", "4j", 0.5, 0, 0.3551], ["Zn", "4i", 0, 0, 0.2498], ["Zn", "4j", 0.5, 0, 0.0964], ["Si", "4i", 0, 0, 0.451], ["Si", "4j", 0.5, 0, 0.1913]], "relaxed_in": "r²SCAN", "starting_structure": "a calculated one from the Open Quantum Materials Database"}, "values": {"plasma_frequency_eV": 3.49, "rms_fermi_velocity_1e5_m_per_s": 5.68, "resistivity_times_mean_free_path_1e-16_ohm_m2": 24.3, "lowest_plasma_frequency_eV": 3.15, "highest_plasma_frequency_eV": 3.68, "resistivity_times_mean_free_path_along_best_axis_1e-16_ohm_m2": 22.2, "resistivity_times_mean_free_path_along_worst_axis_1e-16_ohm_m2": 28.1}, "ground_state": {"method": "r²SCAN", "program": "dft", "energy_above_hull_meV_per_atom": 35, "magnetic_order": "none"}, "notes_on_the_results": {"notes": ["The plasma frequency is 3.68 eV along c, 3.60 along b and 3.15 along a, with a root mean square of 3.49. On their own k-mesh, these sums have 0.28 states per eV and atom at the Fermi level.", "The resistivity times λ is 22.2 × 10⁻¹⁶ Ω m² along b, 23.2 along c and 28.1 along a, with a harmonic mean of 24.3."]}, "run_times": {"this_property": ["r²SCAN single point with band energies, 5 runs (11 atoms, 200 k-points): from 9 s (bands at 86 k-points) to 17 s (bands at 507 k-points) on 16 vCPUs (AMD EPYC), summing to 64 s.", "BoltzTraP2, band interpolation and Boltzmann transport, 3 runs (11 atoms, 4 bands): from 4 s (86 irreducible k-points) to 7 s (174 irreducible k-points) on 4 vCPUs, summing to 15 s.", "Together these used 18 vCPU-minutes."]}}